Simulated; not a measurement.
{"formula": "EuTe", "space_group": "Fm-3m", "property": "the elastic constants, and the bulk, shear and Young's moduli", "method": {"name": "small strains, starting from the crystal as relaxed in LAK", "program": "VASP 6.6.1", "run_in": "LAK", "as_run": ["VASP strained the relaxed crystal, in LAK."], "in_general": "The cell is strained slightly along each independent direction, its atoms are relaxed, and the elastic constants are read from the stresses, in the ground state's own method and magnetic order. The moduli are Hill's means for a dense polycrystal at 0 K. They say how a perfect crystal gives at first, and nothing of when it yields or breaks. Our DFT code, VASP or ABINIT gives the forces and stresses, and our own scripts fit the constants to them. Outside our DFT code they also relax the atoms, and they correct VASP's stress for its cutoff.", "caveats": ["The ground state's runs didn't search the filling of the open d or f shell, so a state of lower energy, perhaps with a gap, may have been missed."]}, "notes": ["VASP strained the relaxed crystal, in LAK."], "caution": "Some of these results are doubtful; see the notes after them.", "values": {"bulk_modulus_in_GPa": 35, "shear_modulus_in_GPa": 24, "Young's_modulus_in_GPa": 58}, "structure": {"cell": {"a": 6.674}, "sites": [["Eu", "4a", 0, 0, 0], ["Te", "4b", 0.5, 0.5, 0.5]], "relaxed_in": "LAK", "starting_structure": "a measured one from the Crystallography Open Database"}, "notes_on_the_results": {"notes": ["Elastic constants in GPa (atoms relaxed under strains of about 2%): C₁₁ = 86.8, C₁₂ = 8.6, C₄₄ = 17.1.", "A polycrystal, by Hill's mean: bulk modulus 34.6 GPa, shear modulus 24.0 GPa, Young's modulus 58.4 GPa, Poisson's ratio 0.22.", "The constants are rough, as the moments change abruptly under strain."], "on_the_method": {"caveats": ["The constants are rough, as the moments change abruptly under strain."]}}, "run_times": {"this_calculation": ["The learned potential PET-OMat, finite-difference Hessian to precondition DFT's relaxation, 3 runs (2 atoms): 1 s each on 4 vCPUs (Intel Xeon), summing to 3 s.", "VASP, LAK relaxation in a fixed cell for the elastic constants, 2 runs (2 atoms, 17×17×17 k-mesh, spin-polarised, 1 step): 21 to 24 min each on 32 vCPUs.", "VASP, LAK relaxation in a fixed cell for the elastic constants (2 atoms, 17×17×17 k-mesh, spin-polarised, 1 step): 4.5 min on 16 vCPUs (Intel Xeon).", "Together these used 26 vCPU-hours."]}}